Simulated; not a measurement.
{"formula": "(NH4)(N3O4)", "space_group": "P2_1/c", "property": "refractive index and optical absorption", "method": {"name": "r²SCAN+rVV10 by independent particles, moved to HSE06's gap, without excitons, local fields, phonons or spin–orbit coupling", "program": "dft", "known_error": "In our tests on three crystals of molecules or rare-gas atoms the refractive index was 6 to 9% too high, partly because their relaxed cells are denser than the measured ones."}, "notes": ["Local fields, which are strong in a molecule or a molecular ion, would lower the index most along its bonds, and can halve the birefringence.", "The onsets rest on HSE06's gap, which is too narrow in such crystals, and leave out excitons, which lower a real edge and so take back much of that error, or reverse it. In our two tests, that gap lay 0.3 and 0.4 eV above the measured edge of absorption.", "Coordinates of k are in the reciprocal axes of the conventional cell.", "The remaining notes are on the crystal's structure and ground state.", "In a crystal of molecules, the gap in r²SCAN+rVV10 was typically 35 to 45% narrower than by G₀W₀ in our tests."], "structure": {"cell": {"a": 6.939, "b": 11.337, "c": 5.503, "beta": 100.45}, "sites": [["N", "4e", 0.099, 0.1238, 0.1009], ["N", "4e", 0.2693, 0.6205, 0.9652], ["N", "4e", 0.2961, 0.1052, 0.1407], ["N", "4e", 0.3816, 0.1295, 0.9436], ["H", "4e", 0.1715, 0.6884, 0.9633], ["H", "4e", 0.191, 0.5437, 0.9246], ["H", "4e", 0.3543, 0.6164, 0.1383], ["H", "4e", 0.3528, 0.6343, 0.8319], ["O", "4e", 0.0151, 0.1948, 0.9489], ["O", "4e", 0.0145, 0.0691, 0.2459], ["O", "4e", 0.2974, 0.1301, 0.7283], ["O", "4e", 0.436, 0.6418, 0.4974]], "relaxed_in": "r²SCAN+rVV10", "starting_structure": "a measured one from the Crystallography Open Database"}, "values": {"refractive_index_at_long_wavelengths": 1.73, "electronic_permittivity": 3.01, "refractive_index_at_589_nm": 1.78, "refractive_index_at_589_nm_by_polarisation": {"along b": 1.56, "at 25° from c": 1.79, "at 15° from a": 1.97}, "birefringence_at_long_wavelengths": 0.347, "birefringence_at_589_nm": 0.405, "abbe_number": 21, "onset_of_direct_absorption_at_1_per_μm_eV": 4.36, "onset_above_band_gap_eV": 0.11, "onset_of_direct_absorption_at_10_per_μm_eV": 4.43, "direct_absorption_at_589_nm_per_μm": 0, "efficiency_of_an_ideal_solar_cell_0.5_μm_thick_by_direct_absorption_percent": 0.0}, "ground_state": {"method": "r²SCAN+rVV10", "program": "dft", "energy_above_hull_meV_per_atom": 327, "magnetic_order": "none"}, "notes_on_the_results": {"notes": ["Every transition is moved up by 1.15 eV, which makes the least direct gap 4.25 eV, as in HSE06. That is also its band gap.", "The transition across r²SCAN+rVV10's least direct gap, at the zone-boundary point k = (0.5, 0, 0), is forbidden or nearly so: its Kane energy 2|p|²/m is under 0.01 eV. The first transition at that point whose mean Kane energy is 1 eV or more lies 1.76 eV higher.", "Some polarisation reaches 1 per μm at 4.35 eV, and at 4.54 eV all of them do, a spread of 0.19 eV. The first polarisation lies at 16° from a and the last at 28° from c, 89° apart.", "Up to 11 eV, the mean ε₂, smoothed by 0.1 eV, has 5 peaks, of which the lowest in energy and the most prominent are 4.4 at 4.6 eV, 3.3 at 6.2 eV, 1.9 at 6.8 eV and 1.7 at 7.7 eV.", "The remaining notes are on the crystal's structure and ground state.", "Its volume ends 5% smaller than in the measured structure from which it began. The calculation leaves out thermal and zero-point expansion."]}, "run_times": {"this_property": ["HSE06 single point with band energies (48 atoms, 12 k-points, bands at 6 k-points): 19 s on 16 vCPUs (AMD EPYC).", "r²SCAN+rVV10 single point with independent-particle optics (48 atoms, 40 k-points, 205 bands, k·p interpolation between the k-points): 30 s on 16 vCPUs (AMD EPYC).", "r²SCAN+rVV10 single point with independent-particle optics (48 atoms, 40 k-points, 1 k-point for the optics, 66 empty bands): 19 s on 16 vCPUs (AMD EPYC).", "Together these used 18 vCPU-minutes."]}}